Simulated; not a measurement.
{"formula": "C9H13Cl2N3O4PtS", "space_group": "P-1", "property": "relaxed structure and formation energy", "method": {"name": "r²SCAN+rVV10", "program": "dft", "known_error": "On molecular and organic crystals with hydrogen in our tests, none with a Hubbard U, it put 14 formation energies 0.1 eV per atom below their measured enthalpies, and made volumes 5% too small, on average. Its competing phases and elements may have used any of our builds. Put on one zero, their energies agreed within 0.13 meV per atom in nine of ten, but about one magnetic run in fifty ended in another state."}, "notes": ["The values with spin–orbit coupling rest on a further run, with no atom moved. All the others leave it out.", "The hull is built from a list of measured and predicted phases of these elements, in the same method. Most of those were relaxed by a learned potential and then loosely by DFT, which in a few left the potential's cell as it was.", "In our tests the cohesive energies of 22 transition metals missed by 0.4 eV per atom on average, and a compound carries its elements' errors in proportion.", "The formation energy leaves out zero-point energy, which matters with so much hydrogen, and in our tests those of compounds rich in N–H bonds lay 0.06 to 0.19 eV per atom below their measured enthalpies.", "The cohesive energy is relative to free atoms, and not to free molecules.", "An organic compound can lie far above the hull and still keep, since its bonds change only over high barriers.", "The groups are judged by their atoms' distances, and leave out bonds to metals.", "A label such as N1 counts that element's sites, in the structure's order.", "Our list of phases has no other structure of this formula, so none was compared."], "caution": "Some of these results are doubtful; see the notes after them.", "structure": {"cell": {"a": 6.885, "b": 9.259, "c": 12.58, "alpha": 93.51, "beta": 95.69, "gamma": 111.52}, "sites": [["N", "2i", 0.0772, 0.1901, 0.0552], ["N", "2i", 0.2441, 0.9007, 0.4918], ["N", "2i", 0.3249, 0.1627, 0.5432], ["H", "2i", 0.0108, 0.1251, 0.6733], ["H", "2i", 0.0053, 0.595, 0.1785], ["H", "2i", 0.051, 0.5591, 0.3163], ["H", "2i", 0.1163, 0.4518, 0.2119], ["H", "2i", 0.1452, 0.9737, 0.1645], ["H", "2i", 0.1598, 0.7894, 0.5044], ["H", "2i", 0.2128, 0.7313, 0.8547], ["H", "2i", 0.2973, 0.9209, 0.4197], ["H", "2i", 0.3012, 0.73, 0.0661], ["H", "2i", 0.3502, 0.8175, 0.6855], ["H", "2i", 0.3633, 0.2768, 0.4215], ["H", "2i", 0.4226, 0.207, 0.8847], ["H", "2i", 0.4203, 0.5891, 0.0914], ["Pt", "2i", 0.4201, 0.3596, 0.6443], ["C", "2i", 0.0241, 0.8728, 0.8524], ["C", "2i", 0.0322, 0.0149, 0.1957], ["C", "2i", 0.0537, 0.0388, 0.7128], ["C", "2i", 0.1052, 0.5624, 0.2375], ["C", "2i", 0.1663, 0.8149, 0.8134], ["C", "2i", 0.186, 0.9751, 0.6682], ["C", "2i", 0.2432, 0.8638, 0.7189], ["C", "2i", 0.2561, 0.0166, 0.5634], ["C", "2i", 0.4213, 0.7043, 0.1158], ["O", "2i", 0.0294, 0.291, 0.0126], ["O", "2i", 0.2078, 0.1416, 0.025], ["O", "2i", 0.3452, 0.8596, 0.2783], ["O", "2i", 0.3761, 0.179, 0.4384], ["S", "2i", 0.3622, 0.7079, 0.2499], ["Cl", "2i", 0.1977, 0.4352, 0.5263], ["Cl", "2i", 0.486, 0.4073, 0.2476]], "relaxed_in": "r²SCAN+rVV10", "before_relaxation": {"source": "a measured one from the Crystallography Open Database", "space_group": "P-1", "cell": {"a": 7.024, "b": 9.081, "c": 12.908, "alpha": 91.15, "beta": 94.58, "gamma": 111.83}, "sites": [["N", "2i", 0.0735, 0.1979, 0.0503], ["N", "2i", 0.2349, 0.9028, 0.4983], ["N", "2i", 0.3357, 0.168, 0.5488], ["H", "2i", 0.0057, 0.1057, 0.6756], ["H", "2i", 0.0259, 0.5936, 0.1958], ["H", "2i", 0.0659, 0.5449, 0.3117], ["H", "2i", 0.1276, 0.4642, 0.2152], ["H", "2i", 0.1377, 0.9889, 0.1694], ["H", "2i", 0.1802, 0.8029, 0.5144], ["H", "2i", 0.2103, 0.7396, 0.8575], ["H", "2i", 0.2756, 0.9261, 0.4359], ["H", "2i", 0.3292, 0.7553, 0.0811], ["H", "2i", 0.3393, 0.8242, 0.698], ["H", "2i", 0.418, 0.2848, 0.4321], ["H", "2i", 0.4319, 0.1818, 0.8771], ["H", "2i", 0.4408, 0.6319, 0.0997], ["Pt", "2i", 0.4184, 0.3609, 0.6468], ["C", "2i", 0.0225, 0.8665, 0.8554], ["C", "2i", 0.0399, 0.0252, 0.1962], ["C", "2i", 0.0436, 0.0291, 0.7118], ["C", "2i", 0.1189, 0.5624, 0.2432], ["C", "2i", 0.1665, 0.8112, 0.819], ["C", "2i", 0.1828, 0.9719, 0.6723], ["C", "2i", 0.2443, 0.8629, 0.7256], ["C", "2i", 0.2559, 0.0181, 0.5682], ["C", "2i", 0.4337, 0.732, 0.1252], ["O", "2i", 0.021, 0.2965, 0.0051], ["O", "2i", 0.2031, 0.1503, 0.0208], ["O", "2i", 0.3424, 0.8627, 0.2881], ["O", "2i", 0.3819, 0.1883, 0.4446], ["S", "2i", 0.3665, 0.7148, 0.2553], ["Cl", "2i", 0.2053, 0.4477, 0.5387], ["Cl", "2i", 0.4992, 0.4171, 0.244]]}}, "values": {"formation_energy_eV_per_atom": -0.251, "energy_above_hull_meV_per_atom": 392, "cohesive_energy_eV_per_atom": 4.41, "band_gap_eV": 1.66, "gap_is_direct": true, "least_direct_gap_eV": 1.66, "density_g_per_cm3": 2.36, "volume_Å3_per_atom": 11.18, "magnetic_order": "none", "formation_energy_with_spin_orbit_eV_per_atom": -0.249, "band_gap_with_spin_orbit_eV": 1.63, "least_direct_gap_with_spin_orbit_eV": 1.63, "covalent_groups_of_non_metals_per_formula_unit": {"C7H7N3O3": 1, "C2H6OS": 1}, "dimensions_of_bonding": 0, "is_polar": false, "nearest_neighbours_Å": {"H–O": 0.98, "N–H": 1.01, "H–C": 1.08, "N–O": 1.22, "N–C": 1.31, "C–C": 1.38, "O–S": 1.48, "N–Pt": 2.01, "Pt–Cl": 2.32}, "neighbours": {"N1": "2 O at 1.22 and 1.23 Å (123° apart) and 1 C at 1.46 Å", "N2": "2 H at 1.01 Å (118° apart) and 1 C at 1.33 Å", "N3": "1 C at 1.31 Å, 1 O at 1.40 Å (C–N–O 112°) and 1 Pt at 2.01 Å", "H1, H2, H3, H4, H5, H7, H9, H10, H12 and H13": "1 C at 1.08 to 1.09 Å", "H6": "1 N at 1.01 Å, facing 1 Cl at 2.55 Å (N–H···Cl 146°)", "H8": "1 N at 1.01 Å, facing 1 O at 1.93 Å (N–H···O 154°)", "H11": "1 O at 0.98 Å, facing 1 Cl at 2.54 Å (O–H···Cl 127°)", "Pt": "1 N at 2.01 Å, 1 S at 2.19 Å and 2 Cl at 2.32 and 2.35 Å [PtNSCl₂ square, angles 86 to 94°]", "C1": "2 C at 1.39 Å and 1 N at 1.46 Å", "C2, C3, C5 and C7": "1 H at 1.08 Å and 2 C at 1.38 to 1.40 Å (C–C–C 118 to 120°)", "C4 and C9": "3 H at 1.09 Å and 1 S at 1.77 to 1.78 Å", "C6": "3 C (2 at 1.40 and 1 at 1.47 Å)", "C8": "2 N at 1.31 and 1.33 Å (122° apart) and 1 C at 1.47 Å", "O1 and O2": "1 N at 1.22 to 1.23 Å", "O3": "1 S at 1.48 Å", "O4": "1 H at 0.98 Å and 1 N at 1.40 Å", "S": "1 O at 1.48 Å, 2 C at 1.77 and 1.78 Å and 1 Pt at 2.19 Å", "Cl1 and Cl2": "1 Pt at 2.32 to 2.35 Å"}, "lowest_mixture_of_other_formulas": [{"formula": "NH4Cl", "space_group": "P-43m", "share_of_atoms": 0.364, "formation_energy_eV_per_atom": -0.706, "structure_is_from": "the Materials Project"}, {"formula": "NH4HCO3", "space_group": "Pccn", "share_of_atoms": 0.303, "formation_energy_eV_per_atom": -0.965, "structure_is_from": "the Materials Project"}, {"formula": "C", "share_of_atoms": 0.227}, {"formula": "PtS", "space_group": "P4_2/mmc", "share_of_atoms": 0.061, "formation_energy_eV_per_atom": -0.518, "structure_is_from": "the Materials Project"}, {"formula": "CO2", "space_group": "Pa-3", "share_of_atoms": 0.045, "formation_energy_eV_per_atom": -1.384, "structure_is_from": "the Materials Project"}], "energy_above_that_mixture_meV_per_atom": 392}, "measured": ["Measured at 100 K: a = 7.024 Å, b = 9.081 Å, c = 12.908 Å, α = 91.15°, β = 94.58° and γ = 111.83° (Bolotin et al., New Journal of Chemistry, 2017; COD 7059103). The relaxed volume is 3.0% smaller. In the measured cell, the relaxed fractional coordinates put every atom but H within 0.26 Å of its measured place, and every H within 0.38 Å. A measured place of H is often rough, above all where it was found with X-rays, which hardly see H and put it too near the atom that it is bonded to."], "notes_on_the_results": {"notes": ["DFT reaches this structure both by itself and after a learned potential has taken the relaxation's first steps. No distortion of lower symmetry was looked for, except any that an order of spins or orbitals brings, so the crystal may be unstable against one.", "The strongest bonds, judged by their lengths, form separate PtC₉O₄N₃H₁₃SCl₂ groups, and the shortest contact between those is H–O at 1.93 Å. Between atoms other than H it is N–O at 2.88 Å.", "The formation energy is relative to N₂ molecules, H₂ molecules, fcc Pt, graphite, O₂ molecules, orthorhombic S₈ and Cl₂ molecules.", "No moments survive from a start with parallel spins.", "The band gap is direct, at the zone-boundary point k = (0.5, −0.5, 0). The conduction bands are as low at the zone-boundary point k = (0.5, 0, 0), to within 0.01 eV. Here k is in the reciprocal axes of the conventional cell.", "In our tests on crystals of molecules, so narrow a gap in r²SCAN+rVV10 was typically 25 to 40% narrower than HSE06's."]}, "run_times": {"relaxation_and_ground_state": ["The learned potential PET-MAD, first guess at the structure, which DFT may not use (66 atoms): 66 s on 4 vCPUs (AMD EPYC).", "r²SCAN+rVV10 single point, 3 runs (66 atoms, 12 k-points): from 14 s to 21 s (spin-polarised) on 16 vCPUs, summing to 50 s.", "r²SCAN+rVV10 relaxation, 4 runs (66 atoms): from 24 s (18 k-points, 2 steps) to 83 s (12 k-points, 16 steps) on 16 vCPUs (Intel Xeon), summing to 4.3 min.", "r²SCAN+rVV10 single point with band energies, 3 runs (66 atoms, 18 k-points): from 19 s (bands at 15 k-points) to 56 s (bands at 64 k-points) on 16 vCPUs, summing to 1.8 min.", "r²SCAN+rVV10+SOC single point with band energies (66 atoms, 12 k-points, bands at 13 k-points): 80 s on 16 vCPUs (Intel Xeon).", "Together these used 2.3 vCPU-hours."]}}